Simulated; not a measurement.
{"formula": "Nb2P4O15", "space_group": "P2_1", "property": "Seebeck coefficient against doping and temperature", "of": {"carriers": "electrons"}, "method": {"name": "Boltzmann equation at a constant relaxation time, on HSE06's bands with spin–orbit coupling, as our own script fitted them to its levels and r²SCAN's", "program": "The DFT code and BoltzTraP2 26.3.1", "known_error": "In our only tests with gaps over 1 eV in r²SCAN, on three oxides and TiCoSb, whose gaps reach 2.2 eV, it fell short of all 14 measured coefficients, typically by a third. Our checks add no k-points between the lines that a note describes, so a value can occasionally be off by several times what they show, above all where many bands cross near an edge, as in a supercell."}, "notes": ["Each mass is that of one parabolic band with as many electrons and the same conductivity or Seebeck coefficient.", "The values without an axis are for grains of all orientations side by side. In so low a symmetry the axes are the conductivity's principal ones, which are found anew at each doping and temperature.", "While one sign of carrier conducts, the coefficient depends on how the relaxation time changes with energy, and not on its length. The second set of values has scattering in proportion to the density of states, which in doped crystals missed measurements by more, nearly always falling short, and sometimes had the wrong sign.", "The highest power factor is sought among the dopings of 10¹⁷ to 10²¹ per cm³ that give the coefficient the carriers' own sign, and leave the Fermi level within 0.5 eV of the gap.", "Doping only moves the Fermi level in the static crystal's bands, which is crude at 10²¹ per cm³. Phonon drag and polarons are left out, and whether the crystal can be so doped or so heated isn't calculated.", "The remaining notes are on the crystal's structure and ground state.", "In a wide-gap oxide of Ti, V, Nb, Ta, Mo or W, the gap in r²SCAN is typically 0 to 15% below the measured edge of absorption, by our tests."], "caution": "Some of these results are doubtful; see the notes after them.", "structure": {"cell": {"a": 8.435, "b": 6.649, "c": 10.951, "beta": 105.79}, "sites": [["Nb", "2a", 0.1961, 0, 0.4017], ["Nb", "2a", 0.2158, 0.9766, 0.8975], ["P", "2a", 0.1732, 0.6731, 0.1432], ["P", "2a", 0.1901, 0.2971, 0.6577], ["P", "2a", 0.413, 0.6149, 0.6113], ["P", "2a", 0.4163, 0.3512, 0.1456], ["O", "2a", 0.0153, 0.5566, 0.094], ["O", "2a", 0.0355, 0.4152, 0.5983], ["O", "2a", 0.1606, 0.2149, 0.3159], ["O", "2a", 0.1707, 0.809, 0.7769], ["O", "2a", 0.1735, 0.809, 0.2534], ["O", "2a", 0.1993, 0.2271, 0.7909], ["O", "2a", 0.2193, 0.1273, 0.5739], ["O", "2a", 0.2218, 0.7826, 0.0376], ["O", "2a", 0.2815, 0.7108, 0.5113], ["O", "2a", 0.3089, 0.1986, 0.0661], ["O", "2a", 0.319, 0.5193, 0.1975], ["O", "2a", 0.3451, 0.4425, 0.6823], ["O", "2a", 0.4463, 0.0215, 0.4294], ["O", "2a", 0.464, 0.957, 0.9143], ["O", "2a", 0.4818, 0.7692, 0.7213]], "relaxed_in": "r²SCAN", "starting_structure": "a calculated one from the Materials Project"}, "values": {"net_doping_per_cm3": [1e+18, 1e+19, 1e+20, 1e+21], "seebeck_coefficient_microvolt_per_K": {"300 K": [-664, -466, -269, -71], "600 K": [-712, -513, -314, -111], "900 K": [-734, -536, -337, -132]}, "seebeck_coefficient_with_scattering_by_density_of_states_microvolt_per_K": {"300 K": [-616, -418, -224, -47], "600 K": [-687, -488, -290, -92], "900 K": [-718, -520, -321, -119]}, "seebeck_coefficient_by_axis_microvolt_per_K": {"best conducting": {"300 K": [-661, -462, -264, -54], "600 K": [-702, -504, -305, -99], "900 K": [-727, -528, -329, -124]}, "second": {"300 K": [-689, -491, -295, -103], "600 K": [-733, -535, -336, -130], "900 K": [-748, -550, -350, -143]}, "third": {"300 K": [-601, -403, -204, 6], "600 K": [-660, -461, -262, -55], "900 K": [-703, -504, -306, -109]}}, "conductivity_over_relaxation_time_1e18_per_ohm_m_s": {"300 K": [0.0045, 0.045, 0.44, 3.1], "600 K": [0.0026, 0.026, 0.25, 1.9], "900 K": [0.0017, 0.017, 0.17, 1.3]}, "conductivity_over_relaxation_time_by_axis_1e18_per_ohm_m_s": {"best conducting": {"300 K": [0.008, 0.08, 0.77, 5.2], "600 K": [0.0043, 0.043, 0.41, 3.0], "900 K": [0.0027, 0.027, 0.26, 2.0]}, "second": {"300 K": [0.0043, 0.043, 0.42, 3.6], "600 K": [0.003, 0.03, 0.29, 2.5], "900 K": [0.0021, 0.021, 0.21, 1.8]}, "third": {"300 K": [0.0013, 0.013, 0.12, 0.41], "600 K": [0.00047, 0.0046, 0.043, 0.24], "900 K": [0.00025, 0.0025, 0.024, 0.16]}}, "fermi_level_above_the_conduction_band_bottom_eV": {"300 K": [-0.14, -0.08, -0.02, 0.06], "600 K": [-0.35, -0.23, -0.11, 0.03], "900 K": [-0.57, -0.39, -0.21, -0.01]}, "conductivity_mass_in_electron_masses": {"300 K": [6.2, 6.2, 6.5, 9.2], "600 K": [11, 11, 11, 15], "900 K": [17, 17, 17, 21]}, "seebeck_mass_in_electron_masses": {"300 K": [3.7, 3.7, 3.7, 2.4], "600 K": [2.7, 2.7, 2.7, 2.0], "900 K": [2.2, 2.2, 2.1, 1.7]}, "highest_power_factor_over_relaxation_time_1e10_W_per_m_K2_s": {"300 K": 3.8, "600 K": 3.4, "900 K": 2.9}, "doping_at_that_power_factor_per_cm3": {"300 K": 3e+20, "600 K": 4e+20, "900 K": 5e+20}, "seebeck_coefficient_at_that_power_factor_microvolt_per_K": {"300 K": -184, "600 K": -197, "900 K": -202}, "gap_of_these_bands_eV": 5.34}, "ground_state": {"method": "r²SCAN", "program": "dft", "energy_above_hull_meV_per_atom": 15, "magnetic_order": "none"}, "notes_on_the_results": {"notes": ["The electrons are so heavy that they may hop rather than move in bands, which the calculation assumes.", "The bands are r²SCAN's, corrected by a fit to HSE06's own levels at 36 k-points. Near the edges the fit misses a point that is left out of it by about 3 meV, on average.", "The bands have a gap of 5.34 eV, against a gap of 4.11 eV in r²SCAN with spin–orbit coupling.", "Within 0.3 eV of their bottom, the conduction bands have minima at Γ (one valley) and at the zone-boundary point k = (0.5, 0.5, 0) (one valley, 0.14 eV higher). Here k is in the reciprocal axes of the conventional cell. Valleys with a barrier of under 15 meV between them count as one. Where two bands cross, the interpolation can make the crossing look like a valley.", "The sums count the calculated bands' states within 1.2 eV of the band edges, with BoltzTraP2's limit on the Fermi function's argument (fd._FD_XMAX) set to 60. For the second set, our script finds the mean squared velocity at each energy in bins of 0.005 meV, on up to eight randomly shifted k-meshes.", "BoltzTraP2 interpolated the bands from 182 k-points that symmetry leaves distinct, and misses further points near the edges by about 2 meV. The crystal's lattice planes lie up to 10.5 Å apart, so each k-point near a band edge was put on a line of 12 across the zone, at right angles to those planes. As a check, the sums were repeated with lines of half as many, and with a Fourier series that is smoother from one line to the next, each time with other random shifts. That changes the given tables of Seebeck coefficients and conductivities by 3% or less, with a coefficient's size taken as at least 86 μV/K and at most 500.", "The remaining notes are on the crystal's structure and ground state.", "The crystal's relaxation began in space group P1 with 42 atoms in the primitive cell, and ended within 0.03 Å of the higher symmetry of space group P2_1."]}, "run_times": {"this_property": ["r²SCAN+SOC single point with band energies, 4 runs (42 atoms, 18 k-points): from 62 s (bands at 7 k-points) to 4.2 min (bands at 37 k-points) on 16 vCPUs (Intel Xeon), summing to 8.5 min.", "Gaussian-process model of a hybrid's correction to the bands, 3 runs: 1 to 2 s each on 4 vCPUs (AMD EPYC), summing to 5 s.", "HSE06+SOC single point with band energies, 5 runs (42 atoms, 8 k-points, bands at 6 k-points, light settings): 8.2 to 10 min each on 32 vCPUs (Intel Xeon), summing to 47 min.", "r²SCAN+SOC single point with band energies, 3 runs (42 atoms, 18 k-points, bands at 48 k-points): 2.4 to 3.3 min each on 16 vCPUs (Intel Xeon), summing to 8.5 min.", "BoltzTraP2, band interpolation and Boltzmann transport, 3 runs (42 atoms, 60 bands): from 37 s to 41 s (both of those: 182 irreducible k-points) on 4 vCPUs (AMD EPYC), summing to 1.9 min.", "BoltzTraP2, band interpolation and search for valleys (42 atoms, 60 bands, 44 irreducible k-points): 3 s on 4 vCPUs (AMD EPYC).", "Together these used 30 vCPU-hours."]}}